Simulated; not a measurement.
{"formula": "TiSb2", "space_group": "I4/mcm", "property": "plasma frequency and Fermi velocity", "method": {"name": "r²SCAN", "program": "The DFT code and BoltzTraP2 26.3.1", "known_error": "In our tests on 28 metals, its plasma frequencies missed the measured ones by 13% in the median and were mostly too high, most of all in the magnets Fe and FeSn, at 1.7 and 2.6 times the measured."}, "notes": ["BoltzTraP2 interpolated the bands from 2415 irreducible k-points. The sums over the Fermi surface are at 300 K, without spin–orbit coupling. The plasma frequency is Drude's, unscreened. All electrons are taken to have one mean free path λ, which isn't calculated. Correlations that make electrons heavier are left out."], "caution": "The crystal's structure or ground state is in some doubt; see the notes after the results.", "structure": {"cell": {"a": 6.694, "c": 5.805}, "sites": [["Ti", "4a", 0, 0, 0.25], ["Sb", "8h", 0.1517, 0.6517, 0]], "relaxed_in": "r²SCAN", "starting_structure": "a measured one from the Crystallography Open Database"}, "values": {"plasma_frequency_eV": 1.59, "rms_fermi_velocity_1e5_m_per_s": 3.6, "resistivity_times_mean_free_path_1e-16_ohm_m2": 74.6, "lowest_plasma_frequency_eV": 1.54, "highest_plasma_frequency_eV": 1.69, "resistivity_times_mean_free_path_along_best_axis_1e-16_ohm_m2": 61.9, "resistivity_times_mean_free_path_along_worst_axis_1e-16_ohm_m2": 83.1}, "ground_state": {"method": "r²SCAN", "program": "dft", "energy_above_hull_meV_per_atom": 0, "magnetic_order": "none"}, "notes_on_the_results": {"notes": ["The plasma frequency is 1.54 eV in the ab plane and 1.69 along c, with a root mean square of 1.59.", "The resistivity times λ is 83.1 × 10⁻¹⁶ Ω m² in the ab plane and 61.9 along c, with a harmonic mean of 74.6.", "The remaining notes are on the crystal's structure and ground state.", "Learned potentials relaxed some other structures of this formula and put them higher, and DFT didn't calculate them, so one may still be lower."]}, "run_times": {"this_property": ["r²SCAN single point with band energies, 2 runs (6 atoms, 7×7×7 k-mesh): 9 s (bands at 66 k-points) and 12 s (bands at 163 k-points) on 4 vCPUs (AMD EPYC).", "r²SCAN single point with band energies, 7 runs (6 atoms, 7×7×7 k-mesh): from 5 s (bands at 320 k-points) to 27 s (bands at 2,415 k-points) on 16 vCPUs (AMD EPYC), summing to 73 s.", "BoltzTraP2, band interpolation and Boltzmann transport, 5 runs (6 atoms, 5 bands): from 4 s (66 irreducible k-points) to 40 s (2,415 irreducible k-points) on 4 vCPUs (Intel Xeon), summing to 59 s.", "Together these used 25 vCPU-minutes."]}}